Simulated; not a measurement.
{"series": "Scattering at VSi2(0001), under a thin layer or a sheet", "what_changes": "the layer", "about": "These values are gathered from the members' own records, and the series may have further members that aren't given here. A pair of members is compared in the methods that have both. The methods disagree on it if two put it in opposite orders, each by more than any stated margin, and it's otherwise too close to tell if one is within that margin. Signs are counted likewise. A percentage is null where the mean size is within the margin. Agreement between methods doesn't show that they're right.", "quantities": [{"quantity": "drift_lost", "methods_and_checks": ["Plane-wave PAW DFT in the DFT code gave the probabilities with which the face reflects each Bloch state at the Fermi level of a half-infinite crystal into each other one. Boltzmann's equation then gave what that costs a current along the face, with the crystal's own band velocities and one mean free path for all states. Nothing is fitted. Structures were relaxed in r²SCAN (with rVV10 under a sheet), in cells about 1 nm wide, but for steps and ordered layers. A learned potential first relaxed any defects and roughness, and annealed or melted any cover that was laid at random, which may have ordered. All methods share those structures. Faces and their endings were chosen by their geometry, and not by their energies. drift_lost is 0 for a face that keeps every electron's velocity along it, and 1 for a diffuse one, and it passes 1 where electrons are turned back. One minus it is the specularity that gives a thick film the same resistivity under Fuchs' boundary condition on this crystal's own Fermi surface. That isn't the one that the free-electron formula would fit, nor the share that keeps its wavevector. The added resistivity times the thickness is for one such face on a film that is much thicker than the mean free path, and doesn't depend on that path. Both are means over the current's directions in the face, unless one is named. A point defect's cross-section is the rise in drift_lost over the flat bare face's, times the area for each defect. The atoms are frozen. Left out are roughness on scales beyond the cell, any conduction by surface states or by a covering layer itself, collisions while an electron lingers at the face, and a thin film's own quantised bands. This method missed its lab check. The main method differed from 14 measured rises in resistivity of thin single-crystal films, of 6 elemental metals, by a factor of 1.8 on average (all too low), with a guessed roughness or cover and the other face diffuse. In the one magnet it was over fourfold too low. It differed from 12 measured effects of covering or roughening a face by a factor of 2.0 on average, and on differences between one metal's covers did hardly better than predicting none. Nearly all of those measurements are from one laboratory. No compound has a firm check. Earlier calculations of scattering at faces missed too. For adsorbates in eight small cells, a cutoff of 570 eV, a thicker slab and a denser self-consistent mesh each moved drift_lost by at most 1.5%, four times the summed k-points by at most 3% (but one bare face's by 7%), and a deeper and finer relaxation by at most 6%. Cells 1.5 times as wide moved it by at most 3% for four rough faces and by +13% for an oxidised one, and raised four lone adsorbates' cross-sections by 0 to 23%. A smearing of 0.2 eV can itself change a face's reflections. Quantum wave packets, in tight-binding models fitted to DFT, were run on wide unrelaxed films 4 to 10 nm thick, with a lifetime of 15 fs. Their rise over the bulk's resistivity was the following multiple of this model's for the same finite film: 1.07 to 1.4 for rough Cu(111) and Cu(100), 1.4 to 1.6 for rough Rh(111), 1.6 to 2.4 for rough Mo(100), 0.8 to 0.9 for flat Cu(111), 1.2 to 1.3 for flat Rh(111), and 1.6 to 1.9 for flat Mo(100). On flat Cu(100) they gave a rise of 2 to 4%, where this model gives under 0.5%."]}]}